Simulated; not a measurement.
{"material": "amorphous HfO₂ on monolayer MoS₂", "family": "amorphous insulators on monolayer channels", "design": {"channel": "MoS2", "host": "Hf", "guest": null, "share": 0.2, "nitrogen": 0}, "what": "one periodic stack of amorphous HfO₂ and monolayer MoS₂, with two interfaces", "formula": "Hf37Mo12H8O78S24", "method": "A stack is periodic, with one perfect trigonal prismatic sheet of 12 formula units between the two faces of a film of the insulator. The film was melted and quenched alone by the learned potential PET-MAD, with every mass set to 25 u, and four hydrogens on each face, which extra anions balance (two H₂O in an oxide). Restraints kept it within 21 Å, the anions apart, and each hydrogen on an anion near its face. That potential, with D3's dispersion, laid the sheet on the film and set the stack's height. Then r²SCAN+rVV10 relaxed its atoms for up to about eight steps at Γ, and r²SCAN at one other k-point lined up the sheet and the film's middle by the potentials at their atoms. The insulator's edges are medians over 6 cells of the glass alone, which PET-MAD quenched and r²SCAN relaxed. They are from PBE0 with 1/ε∞ of exact exchange, in one snapshot of PET-MAD's zero-point and 300 K vibrations. The sheet is cut from the 2H crystal, as r²SCAN+rVV10 relaxes that. Its edges are the free sheet's in HSE06, each moved as spin–orbit coupling moves r²SCAN's. The code is our DFT code, but for the crystal, the spin–orbit shifts and the glass's ε∞, which are VASP's.", "check_against_measurements": {"summary": "This method failed its check, against 20 barriers for holes by photoemission on MoS₂ and WS₂ of one or more layers. A change of insulator was 1.31 eV off (root mean square), where 0.5 was allowed and predicting no change gives 1.28. The values were 1.0 eV off, and the worst, one each of TiO₂ and ZnO, 2.5 eV. Three changes of channel on silica were 0.95 eV off, against 0.57. Six conduction edges by internal photoemission were from 0.4 eV too low to 1.4 eV too high. These figures are from before hydrogen was tethered to the anions in the melt. The channel's gap, which the barrier for electrons subtracts, is unchecked, as are the density, the permittivity and the bonds.", "properties": {}}, "caveats": ["The barriers rest on the dipoles of the film's faces, which the potential and the assumed amount of hydrogen set, and the standard errors leave that out. The potential feels no long-range field, and nothing keeps a film unpolarised. So a stack's barriers are for the film's middle, between faces whose own can differ by 2 eV. An insulator that is grown on a sheet may meet it quite differently, and its screening of the sheet's gap isn't included.", "A stack has a gap if r²SCAN gives it over 0.3 eV at its one k-point. The others are averaged in, and the mean is unsound if they are the majority.", "By our own rule, a cell is partly crystallised if its cations' strongest Bragg peak is over half a perfect crystal's. Glassy ones have 0.15 to 0.4 of it, and some lie between.", "The hybrid's gaps of these glasses can miss those of real films by about 2 eV either way. Silica's is 9.9 eV against a measured 8.9 (Afanas'ev and Stesmans, 2000).", "The quick quench leaves defects in some films, such as molecules of water, or silicon with under four anions."], "against_photoemission": "In this design's estimate for four sheets, against channels of more than one layer, the barrier for holes is 0.36 eV above the median of 2 series of measurements (whose values span 0.2 eV).", "this_stack": {"electron_barrier_ev": 2.818, "hole_barrier_ev": 1.326, "r2scan_gap_at_one_k_point_ev": 2.046}, "mean_of_all_stacks": {"electron_barrier_ev": 2.431, "hole_barrier_ev": 1.713, "percent_with_a_gap": 100.0}, "partly_crystallised": false, "strongest_bragg_peak_of_the_cations": 0.228, "closest_pair_across_without_hydrogen": {"atoms": "S–O", "angstrom": 2.96}, "hydrogens_on_no_anion": 0, "quench_ps": 14.1, "structure_from_learned_potential": {"lattice_angstrom": [[11.0, 0.0, 0.0], [-5.5, 9.526, 0.0], [0.0, 0.0, 22.04]], "sites_fractional": [["Mo", 0.1848, 0.6447, 0.0542], ["S", 0.8511, 0.3132, 0.9837], ["S", 0.853, 0.3113, 0.1249], ["Mo", 0.3529, 0.9787, 0.0553], ["S", 0.0173, 0.6448, 0.9845], ["S", 0.0198, 0.6458, 0.1258], ["Mo", 0.1858, 0.1447, 0.0552], ["S", 0.8506, 0.8093, 0.9854], ["S", 0.8515, 0.8135, 0.1248], ["Mo", 0.352, 0.4782, 0.0543], ["S", 0.022, 0.1461, 0.9823], ["S", 0.0179, 0.1458, 0.1242], ["Mo", 0.5188, 0.8114, 0.0523], ["S", 0.1862, 0.4802, 0.9833], ["S", 0.1841, 0.4772, 0.1241], ["Mo", 0.5194, 0.3105, 0.0568], ["S", 0.186, 0.9783, 0.9846], ["S", 0.1855, 0.9786, 0.126], ["Mo", 0.6848, 0.6438, 0.0544], ["S", 0.355, 0.3105, 0.9862], ["S", 0.3509, 0.3121, 0.1262], ["Mo", 0.8525, 0.9794, 0.0531], ["S", 0.5185, 0.643, 0.9827], ["S", 0.5204, 0.6466, 0.1233], ["Mo", 0.6852, 0.146, 0.0542], ["S", 0.3507, 0.8125, 0.9832], ["S", 0.3538, 0.8106, 0.1238], ["Mo", 0.8522, 0.4785, 0.0553], ["S", 0.5184, 0.1456, 0.9853], ["S", 0.5194, 0.1436, 0.1265], ["Mo", 0.0189, 0.8115, 0.0552], ["S", 0.684, 0.4757, 0.9854], ["S", 0.6865, 0.48, 0.1264], ["Mo", 0.0186, 0.3121, 0.0531], ["S", 0.6859, 0.9801, 0.9825], ["S", 0.6848, 0.9783, 0.1225], ["O", 0.6485, 0.5372, 0.6466], ["Hf", 0.1288, 0.1477, 0.8502], ["Hf", 0.3682, 0.282, 0.3179], ["O", 0.1409, 0.4917, 0.7988], ["O", 0.2571, 0.6825, 0.6853], ["O", 0.2184, 0.6354, 0.5371], ["O", 0.5163, 0.2843, 0.8612], ["O", 0.7734, 0.6226, 0.7466], ["O", 0.2723, 0.1994, 0.4069], ["O", 0.012, 0.9208, 0.7363], ["Hf", 0.7976, 0.4978, 0.4639], ["O", 0.0138, 0.655, 0.7435], ["Hf", 0.505, 0.4679, 0.5677], ["O", 0.6035, 0.7559, 0.3224], ["O", 0.3401, 0.6855, 0.343], ["Hf", 0.4245, 0.115, 0.7817], ["Hf", 0.671, 0.2007, 0.3688], ["O", 0.7049, 0.2543, 0.4629], ["O", 0.4714, 0.2855, 0.6001], ["Hf", 0.9015, 0.3141, 0.62], ["Hf", 0.4095, 0.9173, 0.6595], ["Hf", 0.8588, 0.5782, 0.6706], ["O", 0.4037, 0.0745, 0.4818], ["O", 0.9819, 0.5064, 0.4858], ["Hf", 0.4777, 0.8066, 0.2694], ["O", 0.5284, 0.0905, 0.6055], ["O", 0.407, 0.7193, 0.8129], ["Hf", 0.7664, 0.9495, 0.3482], ["O", 0.3604, 0.8969, 0.7588], ["Hf", 0.9833, 0.8048, 0.3665], ["Hf", 0.5923, 0.2574, 0.6657], ["Hf", 0.3471, 0.5134, 0.8113], ["O", 0.3761, 0.6184, 0.233], ["O", 0.2899, 0.3107, 0.5324], ["O", 0.8506, 0.403, 0.3856], ["O", 0.3516, 0.8784, 0.2541], ["O", 0.0578, 0.4648, 0.2713], ["O", 0.1488, 0.801, 0.4793], ["O", 0.4946, 0.2006, 0.3584], ["Hf", 0.5559, 0.2108, 0.5317], ["O", 0.7846, 0.1085, 0.7741], ["O", 0.7322, 0.3156, 0.284], ["O", 0.3721, 0.5063, 0.7207], ["Hf", 0.2441, 0.4919, 0.2933], ["O", 0.1976, 0.9277, 0.376], ["Hf", 0.8962, 0.0216, 0.7232], ["O", 0.8037, 0.3643, 0.7005], ["Hf", 0.5803, 0.93, 0.7758], ["Hf", 0.4892, 0.672, 0.3977], ["O", 0.3241, 0.0646, 0.6921], ["O", 0.8068, 0.6497, 0.4113], ["O", 0.8154, 0.0978, 0.6509], ["O", 0.7347, 0.3397, 0.5914], ["O", 0.8066, 0.3805, 0.8223], ["O", 0.9798, 0.7638, 0.6313], ["Hf", 0.9349, 0.2976, 0.4548], ["Hf", 0.9501, 0.7648, 0.8025], ["O", 0.7161, 0.8473, 0.775], ["O", 0.8715, 0.6589, 0.5259], ["Hf", 0.2249, 0.4953, 0.6618], ["Hf", 0.7056, 0.9111, 0.6062], ["O", 0.0351, 0.1808, 0.784], ["Hf", 0.9225, 0.5025, 0.3062], ["O", 0.5475, 0.5548, 0.8043], ["Hf", 0.2638, 0.3556, 0.4474], ["O", 0.1301, 0.7764, 0.8421], ["Hf", 0.4187, 0.6928, 0.5355], ["Hf", 0.0757, 0.7018, 0.5625], ["Hf", 0.2077, 0.6951, 0.7745], ["O", 0.5438, 0.8362, 0.6927], ["O", 0.25, 0.0848, 0.82], ["O", 0.8299, 0.1454, 0.3858], ["O", 0.5663, 0.0873, 0.7174], ["O", 0.3081, 0.1091, 0.2713], ["O", 0.9074, 0.6756, 0.2822], ["O", 0.2664, 0.3463, 0.8657], ["O", 0.0545, 0.0992, 0.6507], ["O", 0.3906, 0.5517, 0.6036], ["Hf", 0.8124, 0.7991, 0.4925], ["Hf", 0.9162, 0.3202, 0.7736], ["O", 0.917, 0.9198, 0.3244], ["O", 0.0313, 0.3593, 0.6974], ["O", 0.5305, 0.0447, 0.8411], ["O", 0.4423, 0.5485, 0.4784], ["O", 0.3957, 0.7546, 0.4502], ["O", 0.1446, 0.0283, 0.5537], ["Hf", 0.3611, 0.9995, 0.3209], ["O", 0.8683, 0.968, 0.5461], ["O", 0.1433, 0.4495, 0.418], ["O", 0.9756, 0.9321, 0.8627], ["O", 0.1065, 0.3565, 0.5943], ["O", 0.5538, 0.4098, 0.2757], ["Hf", 0.6144, 0.6648, 0.7198], ["O", 0.5531, 0.9945, 0.3433], ["O", 0.9896, 0.9149, 0.4429], ["O", 0.8143, 0.6325, 0.8614], ["Hf", 0.0656, 0.1685, 0.5596], ["O", 0.6024, 0.4164, 0.5001], ["O", 0.994, 0.5342, 0.6196], ["O", 0.0602, 0.2105, 0.4676], ["O", 0.2359, 0.8652, 0.6081], ["Hf", 0.208, 0.0155, 0.4662], ["O", 0.2298, 0.314, 0.2742], ["O", 0.6367, 0.7202, 0.5506], ["O", 0.6911, 0.8305, 0.4288], ["O", 0.3803, 0.4688, 0.3655], ["O", 0.544, 0.3126, 0.7466], ["O", 0.0566, 0.6536, 0.3663], ["O", 0.8827, 0.218, 0.5378], ["O", 0.7722, 0.8302, 0.6672], ["O", 0.5072, 0.8662, 0.5822], ["Hf", 0.1338, 0.9684, 0.6508], ["Hf", 0.6755, 0.4584, 0.8189], ["Hf", 0.1789, 0.6523, 0.4367], ["O", 0.7015, 0.9636, 0.2573], ["H", 0.7359, 0.0498, 0.2349], ["H", 0.8505, 0.6951, 0.2553], ["H", 0.6566, 0.337, 0.2724], ["H", 0.555, 0.4687, 0.2432], ["H", 0.5986, 0.1173, 0.8671], ["H", 0.1854, 0.8505, 0.8704], ["H", 0.9068, 0.8884, 0.8948], ["H", 0.4421, 0.2905, 0.8818]]}, "structure_after_r2scan": {"lattice_angstrom": [[11.0, 0.0, 0.0], [-5.5, 9.526, 0.0], [0.0, 0.0, 22.04]], "sites_fractional": [["Mo", 0.2133, 0.6306, 0.0543], ["S", 0.8797, 0.2981, 0.9819], ["S", 0.8799, 0.2951, 0.124], ["Mo", 0.3805, 0.9637, 0.0536], ["S", 0.0461, 0.6295, 0.9832], ["S", 0.0466, 0.6302, 0.1255], ["Mo", 0.2136, 0.1295, 0.0539], ["S", 0.879, 0.793, 0.9835], ["S", 0.8792, 0.7975, 0.1242], ["Mo", 0.3792, 0.4631, 0.0543], ["S", 0.0499, 0.1323, 0.9806], ["S", 0.0452, 0.1295, 0.1233], ["Mo", 0.5463, 0.7954, 0.0517], ["S", 0.2146, 0.4665, 0.983], ["S", 0.2106, 0.4614, 0.1243], ["Mo", 0.5467, 0.2962, 0.0554], ["S", 0.2133, 0.9628, 0.9829], ["S", 0.2139, 0.9633, 0.1251], ["Mo", 0.7125, 0.6286, 0.0534], ["S", 0.3814, 0.2968, 0.9851], ["S", 0.3785, 0.2957, 0.1258], ["Mo", 0.8803, 0.963, 0.0517], ["S", 0.5453, 0.6267, 0.9817], ["S", 0.5473, 0.6306, 0.1239], ["Mo", 0.7131, 0.1299, 0.0525], ["S", 0.3783, 0.7965, 0.982], ["S", 0.3833, 0.7985, 0.1234], ["Mo", 0.88, 0.4633, 0.0542], ["S", 0.5462, 0.1318, 0.9833], ["S", 0.5476, 0.1286, 0.1253], ["Mo", 0.0469, 0.7964, 0.0541], ["S", 0.712, 0.4607, 0.9837], ["S", 0.7139, 0.4641, 0.1257], ["Mo", 0.0467, 0.2973, 0.0524], ["S", 0.7127, 0.9631, 0.9806], ["S", 0.7133, 0.9619, 0.1216], ["O", 0.6371, 0.5436, 0.6476], ["Hf", 0.121, 0.1485, 0.8494], ["Hf", 0.3611, 0.286, 0.3172], ["O", 0.1281, 0.4948, 0.8019], ["O", 0.2475, 0.6912, 0.6871], ["O", 0.2123, 0.6427, 0.5403], ["O", 0.5042, 0.2878, 0.8619], ["O", 0.7638, 0.6277, 0.7467], ["O", 0.2639, 0.2033, 0.4062], ["O", 0.0038, 0.9249, 0.7367], ["Hf", 0.7891, 0.5003, 0.4661], ["O", 0.0017, 0.6544, 0.745], ["Hf", 0.4948, 0.4712, 0.5685], ["O", 0.5993, 0.7633, 0.3219], ["O", 0.3379, 0.6928, 0.3393], ["Hf", 0.4171, 0.1184, 0.7833], ["Hf", 0.6625, 0.2028, 0.3706], ["O", 0.695, 0.2579, 0.4641], ["O", 0.4618, 0.2895, 0.6012], ["Hf", 0.8916, 0.3172, 0.6198], ["Hf", 0.4004, 0.92, 0.6612], ["Hf", 0.8492, 0.5817, 0.6715], ["O", 0.395, 0.0774, 0.4815], ["O", 0.9735, 0.5094, 0.4881], ["Hf", 0.4769, 0.8185, 0.2684], ["O", 0.5182, 0.0941, 0.6057], ["O", 0.3963, 0.7186, 0.8132], ["Hf", 0.7614, 0.9539, 0.3494], ["O", 0.3541, 0.9013, 0.762], ["Hf", 0.9754, 0.8061, 0.3679], ["Hf", 0.5823, 0.2597, 0.6664], ["Hf", 0.3326, 0.5127, 0.8101], ["O", 0.3811, 0.632, 0.2293], ["O", 0.2821, 0.3137, 0.532], ["O", 0.8437, 0.4057, 0.3872], ["O", 0.3528, 0.8921, 0.2517], ["O", 0.0556, 0.4692, 0.2728], ["O", 0.1387, 0.8047, 0.4809], ["O", 0.4878, 0.2047, 0.3572], ["Hf", 0.5449, 0.2143, 0.5324], ["O", 0.781, 0.1155, 0.7741], ["O", 0.7285, 0.3164, 0.2852], ["O", 0.3533, 0.5084, 0.7195], ["Hf", 0.2469, 0.5019, 0.2885], ["O", 0.1897, 0.9286, 0.3769], ["Hf", 0.8894, 0.0281, 0.7234], ["O", 0.794, 0.3674, 0.7005], ["Hf", 0.5741, 0.9347, 0.777], ["Hf", 0.4807, 0.6764, 0.3965], ["O", 0.3153, 0.0672, 0.6942], ["O", 0.7984, 0.6518, 0.4133], ["O", 0.8081, 0.1032, 0.6508], ["O", 0.7258, 0.3452, 0.5917], ["O", 0.7926, 0.3826, 0.8221], ["O", 0.9706, 0.7681, 0.6332], ["Hf", 0.9274, 0.3007, 0.4555], ["Hf", 0.9377, 0.7674, 0.8026], ["O", 0.709, 0.8521, 0.776], ["O", 0.8624, 0.6621, 0.5278], ["Hf", 0.2129, 0.5048, 0.6589], ["Hf", 0.6988, 0.9163, 0.6063], ["O", 0.0339, 0.1862, 0.7825], ["Hf", 0.9187, 0.5043, 0.308], ["O", 0.534, 0.5553, 0.8018], ["Hf", 0.2556, 0.3598, 0.4474], ["O", 0.1215, 0.7856, 0.8426], ["Hf", 0.4125, 0.6992, 0.5351], ["Hf", 0.0678, 0.708, 0.5646], ["Hf", 0.1984, 0.7002, 0.7764], ["O", 0.5346, 0.8378, 0.6944], ["O", 0.2401, 0.0784, 0.8236], ["O", 0.8223, 0.1493, 0.3868], ["O", 0.5572, 0.0901, 0.7181], ["O", 0.2935, 0.1092, 0.2736], ["O", 0.898, 0.674, 0.2841], ["O", 0.2641, 0.3449, 0.8656], ["O", 0.0466, 0.1039, 0.6509], ["O", 0.3808, 0.5565, 0.6026], ["Hf", 0.8033, 0.8016, 0.4931], ["Hf", 0.9078, 0.329, 0.7737], ["O", 0.9094, 0.9209, 0.3256], ["O", 0.0239, 0.3678, 0.6976], ["O", 0.5299, 0.0535, 0.8419], ["O", 0.4343, 0.5538, 0.4775], ["O", 0.3842, 0.756, 0.4494], ["O", 0.1362, 0.0312, 0.554], ["Hf", 0.3537, 0.0031, 0.3214], ["O", 0.8608, 0.9712, 0.5463], ["O", 0.1353, 0.4544, 0.4211], ["O", 0.9592, 0.9368, 0.8615], ["O", 0.0956, 0.3594, 0.5934], ["O", 0.5499, 0.4124, 0.2757], ["Hf", 0.6033, 0.67, 0.7194], ["O", 0.5448, 0.9963, 0.345], ["O", 0.9812, 0.9172, 0.4437], ["O", 0.8016, 0.6359, 0.8618], ["Hf", 0.0563, 0.1708, 0.56], ["O", 0.5927, 0.4206, 0.501], ["O", 0.9867, 0.5387, 0.6204], ["O", 0.0526, 0.2133, 0.4679], ["O", 0.2275, 0.8708, 0.61], ["Hf", 0.1994, 0.0199, 0.4664], ["O", 0.2351, 0.326, 0.2679], ["O", 0.6277, 0.7255, 0.5507], ["O", 0.6824, 0.8334, 0.4292], ["O", 0.3693, 0.4725, 0.364], ["O", 0.5342, 0.3154, 0.7468], ["O", 0.0486, 0.6553, 0.3682], ["O", 0.8716, 0.2191, 0.538], ["O", 0.7641, 0.8363, 0.6677], ["O", 0.4984, 0.869, 0.5843], ["Hf", 0.1255, 0.973, 0.6523], ["Hf", 0.6631, 0.4626, 0.8187], ["Hf", 0.1675, 0.6544, 0.4397], ["O", 0.6998, 0.9773, 0.2583], ["H", 0.7314, 0.0681, 0.2403], ["H", 0.8414, 0.6931, 0.2568], ["H", 0.6548, 0.3397, 0.2728], ["H", 0.5552, 0.4787, 0.2458], ["H", 0.6006, 0.1311, 0.8653], ["H", 0.1813, 0.8766, 0.8608], ["H", 0.8809, 0.8943, 0.8894], ["H", 0.4253, 0.2985, 0.8744]]}, "definitions": "The barrier for holes is the channel's valence edge less the insulator's, and that for electrons is the insulator's conduction edge less the channel's. By our own rule, the glass's valence edge passes over one filled level for every 20 anions, which in oxides usually puts it 0.2 to 0.7 eV under the highest, and with nitrogen can put it further. Its conduction edge passes over up to as many empty levels that are spread over fewer than ten atoms.", "run_times": ["r²SCAN and HSE06 on the channel in our DFT code, 2 runs (3 to 12 atoms): 8 to 30 s each on 16 vCPUs (AMD EPYC, Intel Xeon).", "melt, quench and vibrations of the glass with PET-MAD, 6 runs (99 atoms): 858 to 1,550 s each on 4 vCPUs (AMD EPYC, Intel Xeon).", "r²SCAN relaxation of the glass in our DFT code, 6 runs (99 atoms): 121 to 575 s each on 16 vCPUs (AMD EPYC, Intel Xeon).", "levels of the glass in our DFT code, once with HSE06 and twice with dielectric-dependent PBE0, 6 runs (99 atoms): 457 to 883 s each on 16 vCPUs (AMD EPYC, Intel Xeon).", "melt and quench of the film with PET-MAD, 16 runs (123 atoms): 1,897 to 2,821 s each on 4 vCPUs (AMD EPYC).", "relaxation of the sheet on the film with PET-MAD and D3, 16 runs (159 atoms): 453 to 829 s each on 4 vCPUs (AMD EPYC).", "r²SCAN+rVV10 relaxation of the stack in our DFT code, 16 runs (159 atoms): 71 to 207 s each on 16 vCPUs (AMD EPYC, Intel Xeon)."]}